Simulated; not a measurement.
{"formula": "Sr3SiO5", "space_group": "I4/mcm", "property": "refractive index and optical absorption", "method": {"name": "r²SCAN by independent particles, moved to HSE06's gap, without excitons, local fields, phonons or spin–orbit coupling", "program": "dft", "known_error": "In our tests on 54 crystals with direct gaps over 1.2 eV, it missed the refractive index measured below the gap by 3% on average, while Abbe numbers were about a quarter too high, and absorption near the edge was often only half the measured."}, "notes": ["The remaining notes are on the crystal's structure and ground state.", "The gap in r²SCAN is typically 20 to 30% too narrow, by our tests."], "values": {"refractive_index_at_long_wavelengths": 1.77, "electronic_permittivity": 3.15, "refractive_index_at_589_nm": 1.79, "refractive_index_at_589_nm_by_polarisation": {"across c": 1.8, "along c": 1.79}, "birefringence_at_long_wavelengths": 0.002, "birefringence_at_589_nm": 0.002, "abbe_number": 54, "onset_of_direct_absorption_at_1_per_μm_eV": 5.83, "onset_above_band_gap_eV": 0.27, "onset_of_direct_absorption_at_10_per_μm_eV": 6.81, "direct_absorption_at_589_nm_per_μm": 0, "efficiency_of_an_ideal_solar_cell_0.5_μm_thick_by_direct_absorption_percent": 0.0}, "measured": ["Measured on Sr3SiO5 (P4/ncc): refractive index 1.795 (at 589 nm, greatest principal value).", "Measured on Sr3SiO5 (P4/ncc): refractive index 1.785 (at 589 nm, least principal value)."], "structure": {"cell": {"a": 6.868, "c": 10.816}, "sites": [["Sr", "4a", 0, 0, 0.25], ["Sr", "8h", 0.1817, 0.6817, 0], ["Si", "4b", 0, 0.5, 0.25], ["O", "4c", 0, 0, 0], ["O", "16l", 0.1331, 0.6331, 0.3421]], "relaxed_in": "r²SCAN", "starting_structure": "a calculated one from the Materials Project"}, "ground_state": {"method": "r²SCAN", "program": "dft", "energy_above_hull_meV_per_atom": 11, "magnetic_order": "none"}, "notes_on_the_results": {"notes": ["Every transition is moved up by 0.92 eV, which makes the least direct gap 5.59 eV, as in HSE06. The band gap in HSE06 is 5.56 eV, and without phonons nothing is absorbed between the two.", "The transition across r²SCAN's least direct gap, at Γ, is weak: its Kane energy 2|p|²/m is 0.83 eV, as a mean over polarisations (1.3 across c and 0.00 along c). That is summed over the 2 transitions within about 0.03 eV of the lowest. The first transition at that point whose mean Kane energy is 1 eV or more lies 1.05 eV higher.", "The polarisations' onsets lie close together: their spread, from where one reaches 1 per μm to where all do, is 0.08 eV.", "Up to 13 eV, the mean ε₂, smoothed, has peaks of 5.1 at 9.1 eV and 4.8 at 10.2 eV.", "The onsets share the error of HSE06's gap. In our tests on crystals other than halides to which it gave 4 to 6 eV, HSE06 missed 14 measured band gaps by 0.4 eV on average, nearly always too narrow, and 28 edges of absorption by as much, either way.", "The remaining notes are on the crystal's structure and ground state.", "Another structure of this formula, a measured one (COD 4001112) in space group P4/ncc, lies 5 meV per atom below the crystal."]}, "run_times": {"this_property": ["HSE06 single point with band energies (18 atoms, 3×3×3 k-mesh, bands at 2 k-points): 12 s on 16 vCPUs (AMD EPYC).", "r²SCAN single point with independent-particle optics, 2 runs (18 atoms, 75 k-points): 12 s (1 k-point for the optics, 65 empty bands) and 2.1 min (85 empty bands) on 4 vCPUs (AMD EPYC).", "Together these used 13 vCPU-minutes."]}}